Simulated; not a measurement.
{"compound": "Mo(C5H4tBu)2Cl2", "formula": "C18H26Cl2Mo", "g_per_mol": 409.3, "ligands_with_charges_guessed_from_their_bond_lengths": {"C5H4tBu": "CC(C)(C)c1cc[cH-]c1, bound by 5 C", "Cl": "[Cl-], bound by 1 Cl"}, "crystal": "The start is a measured structure (at 293 K, Shin et al., 2001, doi:10.1039/b100372k; COD 7010558). As it's used here, it's in P2_12_12 and is made of molecules, with 2 C18H26Cl2Mo in a primitive cell.", "method": "Plane-wave PAW DFT in VASP 6.6.1, at 520 eV, without spin–orbit coupling. rev-vdW-DF2 relaxed the crystal, with its cell and in its starting symmetry unless a mode at Γ proved clearly unstable, and the free molecule. r²SCAN-D4, r²SCAN+rVV10 and, in all but the dearest crystals, PBE0-D4 are single points on those structures. The compound is taken to stay this crystal and to evaporate whole: melting, other crystal forms, the loss of a ligand and decomposition weren't calculated, so a value doesn't show that it can be sublimed. Each molecule is in a cube that keeps it over 9 Å from its images, with a dipole correction. The crystal's k-mesh is 3×2×2 for its energies, in a primitive cell of 6.7×10.4×12.5 Å. PBE0's exact exchange is cut off at 7 Å in both phases. No larger or smaller molecule was tried in the vapour. Every method shares rev-vdW-DF2's harmonic vibrations. The crystal has no thermal expansion or disorder, which overstates the entropy of sublimation and the pressure. The gas is ideal, with one conformer and any mirror image. Above its melting point the real pressure is the liquid's, which is lower. The vibrations come from finite differences, of 0.015 Å in the gas and 0.015 Å in the crystal, in a cell of 188 atoms at one k-point, with Phonopy and no dipole–dipole correction. Imaginary modes count as real, and none as under 8 cm⁻¹. By our own approximation, each group that can turn has a weak further spring, so that its entropy tends to a free rotor's and doesn't grow without limit.", "known_errors": ["In a check against measurements, rev-vdW-DF2 met our marks for enthalpies and temperatures, but missed our mark for changes between like compounds. They're mostly halides, carbonyls, cyclopentadienyls and β-diketonates, with no amide or alkoxide. Some vibrations, single points and gases' shapes were redone after its first scores.", "On 69 measured crystals the enthalpy's mean error was 13% in rev-vdW-DF2, 13% in r²SCAN-D4, 19% in r²SCAN+rVV10 and 11% in PBE0-D4, with biases of +8%, +3%, +17% and +3%. Part of that is the measurements', as two of one compound differ by 13% on average, in the 39 that have several. In rev-vdW-DF2 the change between 92 like pairs was off by 14 kJ/mol (81% of its mean size), with the right sign in 40 of the 53 changes of 10 kJ/mol or more.", "On 29, the kelvins at which a measured pressure is reached were off by 8%, 12%, 8% and 12%, in that order of methods, and the pressures by a mean 1.0, 1.6, 1.0 and 1.7 powers of ten. For the 16 metal-organics, hypothetical packings included, log10 of the calculated pressure over the measured one averaged +1.2, +1.9, +0.1 and +2.4, and 9 M(acac)3's entropies of sublimation were 12 to 20% too high, which r²SCAN+rVV10's high enthalpies offset.", "Hypothetical packings were off by 24% in 25 enthalpies and 15% in 6 temperatures, in rev-vdW-DF2. The worst temperature, ZrBr4's, was off by -44%.", "A second DFT program, our DFT code, repeated 44 early crystals' static energies on the same structures. It differed by a mean 1.5% in r²SCAN+rVV10, but was always lower in rev-vdW-DF2: by 4 to 7% for compounds with carbon, and by up to 18% for halides.", "In small crystals, 680 eV (six tested) or finer grids (five) moved the static energies by 0.6% at most. Another 3 Å on the least vacuum and the mesh's least repeat (eleven) moved them by up to 0.3%, or 2% in SbI3. A larger cell for the vibrations moved six crystals' entropies by up to 1.6%, and their lowest optical modes by up to 7%, but in 39 whose first cell had forces of over 0.04 eV/Å it moved the entropy by up to 6%, and in 17 of those a low mode by 10 to 58%. ", "For a random 30 early molecules of over 35 atoms, a longer search of the gas's shapes, from another seed, gained at most 0.6 kJ/mol (0.3% of the static energy). "], "spin": {"net_unpaired_electrons": "0", "about": "The lowest that was found in r²SCAN, for the molecule in its starting shape. It's held in both phases, with the crystal's molecules parallel.", "others_in_kJ_per_mol_above_it": {"2": 120}}, "sublimation": [{"change": "Mo(C5H4tBu)2Cl2, crystal → Mo(C5H4tBu)2Cl2, gas", "static_energy_kJ_per_mol": {"rev-vdW-DF2": 161.3, "r²SCAN-D4": 146.2, "r²SCAN+rVV10": 167.7, "PBE0-D4": 147.0, "range": "21.5 kJ/mol, 14% of their mean size"}, "enthalpy_at_298_K_kJ_per_mol": {"rev-vdW-DF2": 155.5, "r²SCAN-D4": 140.4, "r²SCAN+rVV10": 161.9, "PBE0-D4": 141.2, "range": "21.5 kJ/mol, 14% of their mean size"}, "entropy_at_298_K_and_1_bar_J_per_mol_K": 229, "zero_point_change_kJ_per_mol": -4.2}], "vapour_pressure_over_the_crystal": {"°C": [25, 225, 275, 325], "log10_Pa": {"r²SCAN-D4": [-7.6, 2.2, 3.5, 4.6], "r²SCAN+rVV10": [-11.4, -0.1, 1.4, 2.7], "PBE0-D4": [-7.8, 2.1, 3.4, 4.5]}, "K_at_which_it_is_133_Pa_(1_Torr)": {"rev-vdW-DF2": 551, "r²SCAN-D4": 497, "r²SCAN+rVV10": 575, "PBE0-D4": 500, "range": "78 K, 15% of their mean size"}}, "parts_of_the_first_static_energy_kJ_per_mol": {"parting_the_rigid_molecules_in_rev-vdW-DF2": 172.7, "their_relaxing_in_the_gas_in_rev-vdW-DF2": -11.4, "the_D4_term_of_r²SCAN-D4": 77.4, "the_D4_term_of_PBE0-D4": 123.8}, "in_rev-vdW-DF2": {"mean_bonds_Å": {"measured": {"Mo–Cl": 2.493, "Mo–C": 2.315}, "relaxed_crystal": {"Mo–Cl": 2.504, "Mo–C": 2.329}, "gas": {"Mo–Cl": 2.457, "Mo–C": 2.331}}, "crystal": {"stability": "In its first symmetry it had an imaginary mode at Γ, so it was pushed along that and relaxed again. That lowered it by 0.5 kJ/mol, and every value is of this lower form, of which the measured one may be an average.", "density_g_per_cm3": 1.575, "short_contacts_between_molecules_Å": {"Cl···H": 2.45, "C···H": 2.66, "H···H": 2.16}, "lowest_optical_modes_at_Γ_cm-1": "25 34 35 41 49 53 57 59 61 69 73 79", "space_group": "P2_1", "hall_symbol": "P 2yb", "cell_Å_and_degrees": [6.688, 10.365, 12.45, 90.0, 90.239, 90.0], "fractional_sites": "Mo 0.8315 0.9969 0.7436; Cl 0.1195 0.8829 0.8302; Cl 0.1132 0.1079 0.6488; C 0.9496 0.9904 0.0783; C 0.6830 0.8385 0.0093; C 0.5892 0.0470 0.0966; C 0.8708 0.0097 0.4008; C 0.6570 0.1713 0.4972; C 0.5001 0.9788 0.4122; C 0.7440 0.9804 0.0234; C 0.6871 0.0274 0.4731; C 0.7927 0.2166 0.7907; C 0.5999 0.1669 0.7733; C 0.8055 0.7767 0.6870; C 0.6175 0.8196 0.7227; C 0.8831 0.1444 0.8763; C 0.5677 0.0653 0.8494; C 0.8664 0.8562 0.6000; C 0.5571 0.9242 0.6540; C 0.7397 0.0522 0.9170; C 0.7093 0.9475 0.5752; H 0.9425 0.9430 0.1574; H 0.9905 0.0924 0.0917; H 0.0669 0.9435 0.0305; H 0.5305 0.8306 0.9759; H 0.6824 0.7899 0.0882; H 0.7876 0.7880 0.9556; H 0.4378 0.0443 0.0612; H 0.6321 0.1484 0.1104; H 0.5847 0.9973 0.1749; H 0.8478 0.0643 0.3258; H 0.8920 0.9071 0.3797; H 0.0074 0.0457 0.4405; H 0.5120 0.1874 0.5368; H 0.6550 0.2262 0.4214; H 0.7780 0.2086 0.5488; H 0.3655 0.9849 0.4627; H 0.5194 0.8781 0.3861; H 0.4747 0.0390 0.3404; H 0.8649 0.2912 0.7434; H 0.4922 0.1967 0.7125; H 0.8956 0.7018 0.7245; H 0.5309 0.7804 0.7887; H 0.0343 0.1582 0.9064; H 0.4293 0.0098 0.8551; H 0.0091 0.8489 0.5591; H 0.4132 0.9734 0.6588"}, "gas": {"Mo(C5H4tBu)2Cl2": {"search": "The learned potential OrbMol-v2 relaxed 24 shaken starts, with any groups turned, and no other isomer tried. DFT relaxed the shape that it has in the crystal's start, and the potential's lowest. They ended within 0.3 kJ/mol. One ring was then turned halfway to its next atom and it was relaxed again, which lowered it by 4.5 kJ/mol.", "ligand_atoms_at_bonding_distance": "Mo has 10 C and 2 Cl", "dipole_D": 6.4, "symmetry_within_0.3_Å": {"symmetry_number": 1, "is_chiral": true}, "lowest_modes_cm-1": "25 44 58 84 100 122 146 155 165 179 189 195", "structure_Å": "Mo -0.057 0.004 -0.237; Cl -2.400 0.547 -0.713; Cl -1.067 -2.182 0.275; C -3.085 1.308 2.539; C -2.279 3.333 1.255; C -1.392 2.853 3.548; C 3.457 -2.227 -2.582; C 2.286 -3.204 -0.584; C 3.839 -1.257 -0.309; C -1.882 2.209 2.223; C 2.789 -1.903 -1.225; C 1.003 -0.206 1.724; C 1.489 0.973 1.070; C -0.278 -0.168 -2.587; C 0.483 0.984 -2.216; C -0.359 0.083 2.090; C 0.423 1.943 1.011; C 0.413 -1.323 -2.165; C 1.681 0.489 -1.593; C -0.685 1.420 1.735; C 1.639 -0.956 -1.527; H -3.915 1.928 2.912; H -2.841 0.577 3.327; H -3.421 0.764 1.647; H -2.586 2.927 0.283; H -1.448 4.040 1.099; H -3.118 3.904 1.684; H -0.537 3.524 3.375; H -1.090 2.085 4.277; H -2.212 3.443 3.987; H 4.307 -2.911 -2.432; H 3.831 -1.312 -3.068; H 2.742 -2.710 -3.266; H 1.756 -3.008 0.359; H 3.139 -3.873 -0.386; H 1.586 -3.739 -1.243; H 3.434 -1.045 0.690; H 4.238 -0.323 -0.735; H 4.690 -1.945 -0.183; H 1.557 -1.099 1.996; H 2.513 1.146 0.763; H -1.267 -0.156 -3.031; H 0.237 2.018 -2.441; H -1.034 -0.622 2.562; H 0.493 2.941 0.586; H 0.026 -2.335 -2.243; H 2.523 1.108 -1.307"}}}, "run_times": ["r²SCAN single point on a molecule, to choose its spin, in VASP, 2 runs (47 atoms): 68 to 118 s each on 16 vCPUs (AMD EPYC).", "rev-vdW-DF2 relaxation of a crystal and its cell in VASP, 2 runs (94 atoms): 1,135 to 1,553 s each on 16 vCPUs (AMD EPYC, Intel Xeon).", "rev-vdW-DF2 force constants of a crystal by finite differences in VASP, 8 runs (188 atoms): 3,705 to 4,838 s each on 16 vCPUs (AMD EPYC, Intel Xeon).", "phonons and free energies from the force constants, in Phonopy, 2 runs (94 atoms): 3 s each on 4 vCPUs (Intel Xeon).", "single points on a crystal, up to r²SCAN+rVV10, in VASP (94 atoms): 462 s on 16 vCPUs (AMD EPYC).", "single points on a crystal, up to PBE0, in VASP (94 atoms): 4,308 s on 16 vCPUs (AMD EPYC).", "rev-vdW-DF2 single point on a molecule in its crystal's shape, in VASP (47 atoms): 217 s on 16 vCPUs (AMD EPYC).", "a search of a molecule's shapes, with the learned potential OrbMol-v2 (47 atoms): 102 s on 8 vCPUs (Intel Xeon).", "rev-vdW-DF2 relaxation of a molecule in VASP, 3 runs (47 atoms): 1,889 to 2,318 s each on 16 vCPUs (AMD EPYC, Intel Xeon).", "rev-vdW-DF2 force constants of a molecule by finite differences in VASP, 8 runs (47 atoms): 1,616 to 2,666 s each on 16 vCPUs (AMD EPYC).", "single points on a molecule, up to r²SCAN+rVV10, in VASP (47 atoms): 547 s on 16 vCPUs (AMD EPYC).", "single points on a molecule, up to PBE0, in VASP (47 atoms): 325 s on 16 vCPUs (AMD EPYC)."]}